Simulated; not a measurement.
{"formula": "Cu3Al", "space_group": "P6_3/mmc", "property": "orbital make-up of the electronic states", "method": {"name": "r²SCAN, with Löwdin's projections of the states", "program": "our DFT code", "known_error": "In our tests on 61 crystals, our DFT code and VASP agreed within 0.05 eV on a centre and 1 point on a share nine times in ten, but another choice of orbitals often changes a share by 10 to 60% of itself, and typically moves a centre by 0.1 eV, or by 0.3 for an early metal's d and 0.7 for a metal's p."}, "notes": ["Our DFT code projects the states on free atoms' orbitals, made orthogonal by Löwdin's method, and our own script averages over energy, so counts and shares are approximate.", "A shell's centre is the mean energy of the middle 80% of its filled states, over all its element's atoms, and its marks are the means around their 10% and 90% points. Its count includes its share of the bonds, so a formally empty shell has one too.", "Energies are from the Fermi level, and states are counted down to −12 eV, or −17 for Al 3p. A shell may have gaps between its marks, so its centre is a mean and needn't be a level. Weight in a distant band can pull a mark far out, and the centre too.", "Densities of states are of both spins, and are converged to about 5%, except beside narrow peaks and in dips. Those at the Fermi level are averaged over about 0.1 eV, so beside a steep edge they take in its tail.", "The rest of the states lies in shells that aren't named, such as most elements' outer s, or in no orbital, as between the atoms. Most metals' empty p shells aren't projected on, so their neighbours' counts and shares take in part of that weight."], "structure": {"cell": {"a": 5.158, "c": 4.187}, "sites": [["Cu", "6h", 0.8344, 0.6688, 0.25], ["Al", "2c", "1/3", "2/3", 0.25]], "relaxed_in": "r²SCAN", "starting_structure": "a calculated one from the Materials Project"}, "values": {"filled_shells": {"Cu 3d": {"electrons_per_atom": 9.7, "centre_eV": -3.54, "lower_mark_eV": -4.9, "upper_mark_eV": -2.4}, "Al 3p": {"electrons_per_atom": 2.8, "centre_eV": -4.05, "lower_mark_eV": -7.8, "upper_mark_eV": -0.6}}, "states_at_the_fermi_level_per_eV_per_atom": 0.3, "mean_states_per_eV_per_atom_in_ranges_from_the_fermi_level": {"−1.5 to 0 eV": 0.34, "−0.3 to 0 eV": 0.3, "0 to 0.3 eV": 0.29, "0 to 1.5 eV": 0.24}, "shares_at_the_fermi_level_percent": {"Al 3p": 38, "Cu 3d": 26, "the rest": 36}, "states_at_the_fermi_level_per_eV_per_atom_of_its_element": {"Cu 3d": 0.1, "Al 3p": 0.46}}, "ground_state": {"method": "r²SCAN", "program": "our DFT code", "energy_above_hull_meV_per_atom": 0, "magnetic_order": "none"}, "notes_on_the_results": {"notes": ["Within 1.5 eV of the Fermi level the density of states, per eV and atom and averaged over about 0.1 eV, is highest (0.45) at −1.30 eV. Within 1.5 eV of the Fermi level it is lowest (0.18) at +1.45 eV."]}, "run_times": {"this_property": ["Our DFT code, r²SCAN single point with density of states (8 atoms, 576 k-points, 3,600-point k-mesh for the density of states): 22 s on 4 vCPUs (AMD EPYC)."]}}